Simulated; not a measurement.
{"formula": "RuTe8Cl2", "space_group": "C2/c", "property": "effective masses", "method": {"name": "r²SCAN+rVV10 without spin–orbit coupling or phonons, as the bare bands' conductivity masses, averaged over each edge's carriers at 300 K", "program": "The DFT code and BoltzTraP2 26.3.1", "known_error": "We have no test on the edges of a gap that may lie between d levels, whose masses depend strongly on the functional."}, "notes": ["A carrier's mass is the harmonic mean over directions.", "The distance to the next band is the least at one k-point, among the states within 0.1 eV of the edge.", "Coordinates of k are in the reciprocal axes of the conventional cell."], "caution": "Some of these results are doubtful; see the notes after them.", "structure": {"cell": {"a": 9.225, "b": 14.506, "c": 10.558, "beta": 113.27}, "sites": [["Ru", "4a", 0, 0, 0], ["Te", "8f", 0.0616, 0.1539, 0.1469], ["Te", "8f", 0.1323, 0.1125, 0.7116], ["Te", "8f", 0.1499, 0.3583, 0.6331], ["Te", "8f", 0.228, 0.4812, 0.0292], ["Cl", "4c", 0.25, 0.25, 0], ["Cl", "4e", 0, 0.4087, 0.25]], "relaxed_in": "r²SCAN+rVV10", "starting_structure": "a calculated one from the Materials Project"}, "values": {"electron_mass_mₑ": 0.57, "electron_masses_by_direction_mₑ": {"at 6° from a": 0.28, "at 6° from the normal to the ab plane": 0.69, "along b": 6.6}, "electron_density_of_states_mass_mₑ": 1.5, "effective_density_of_conduction_states_at_300_K_per_cm3": 4.7e+19, "conduction_bottom_at": "near k = (0.52, 0, −0.06)", "distance_to_the_next_conduction_band_eV": 0.55, "hole_mass_mₑ": 0.64, "hole_masses_by_direction_mₑ": {"at 11° from a": 0.32, "at 11° from the normal to the ab plane": 0.82, "along b": 3.3}, "hole_density_of_states_mass_mₑ": 1.3, "effective_density_of_valence_states_at_300_K_per_cm3": 3.9e+19, "valence_top_at": "near k = (0.54, 0, 0.04)", "distance_to_the_next_valence_band_eV": 0.33}, "ground_state": {"method": "r²SCAN+rVV10", "program": "dft", "energy_above_hull_meV_per_atom": 14, "magnetic_order": "none"}, "notes_on_the_results": {"notes": ["The gap of these bands, 0.31 eV, is well under HSE06's with spin–orbit coupling, 0.70, but HSE06 can overstate the gaps of such compounds, so either may be the nearer.", "The remaining notes are on the crystal's structure and ground state.", "The ground state's band edges weren't searched for again with spin–orbit coupling, so its gap with that may be too wide.", "In r²SCAN+rVV10, a gap as narrow as this crystal's is often half the real one, or less."]}, "run_times": {"this_property": ["r²SCAN+rVV10 single point with band energies, 7 runs (22 atoms, 45 k-points): from 15 s (bands at 2 k-points) to 1.9 min (bands at 320 k-points) on 16 vCPUs (AMD EPYC), summing to 7.1 min.", "BoltzTraP2, band interpolation and Boltzmann transport (22 atoms, 4 bands, 726 irreducible k-points): 18 s on 4 vCPUs (AMD EPYC).", "Together these used 1.9 vCPU-hours."]}}